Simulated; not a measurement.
{"formula": "Pr2Ti2O5S2", "space_group": "I4/mmm", "property": "lattice thermal conductivity", "of": {"temperature_K": 600}, "method": {"name": "the phonons' Boltzmann equation with three-phonon, four-phonon and isotope scattering, and wave-like tunnelling between branches, on forces from r²SCAN", "program": "Our DFT code, phono3py 4.13 and FourPhonon 1.3, with our own scripts for the force constants", "known_error": "In our tests near 300 K, some in PBEsol, crystals that were too anharmonic for this method or had imaginary modes came out at 0.3 to 4 times the measured value."}, "notes": ["An element's sites are numbered in the order in which the structure lists them.", "Wavevectors q are in the reciprocal axes of the conventional cell.", "Our tests of these vibrations against measurement had no crystal with a partly filled 4f shell in the core.", "The remaining notes are on the crystal's structure and ground state.", "Pr is calculated as trivalent, with its 4f electrons held in the core, so their moment and levels are left out. Its PAW file is pslibrary's, regenerated with an added f projector that was set by agreement with VASP.", "Pr's filled 4f level can really lie above the anions' bands, and narrow the gap greatly.", "The gap in r²SCAN is typically 20 to 30% too narrow, by our tests."], "caution": "Some of these results are doubtful; see the notes after them.", "values": {"conductivity_W_per_m_K": null}, "structure": {"cell": {"a": 3.866, "c": 23.421}, "sites": [["Pr", "4e", 0, 0, 0.3351], ["Ti", "4e", 0, 0, 0.0765], ["O", "2a", 0, 0, 0], ["O", "8g", 0, 0.5, 0.0949], ["S", "4e", 0, 0, 0.2029]], "relaxed_in": "r²SCAN", "starting_structure": "a measured one from the Crystallography Open Database"}, "ground_state": {"method": "r²SCAN", "program": "our DFT code", "energy_above_hull_meV_per_atom": 0, "magnetic_order_without_4f_moments": "none"}, "notes_on_the_results": {"notes": ["The conductivity isn't settled, since at 600 K the calculated widths of its phonons are on average 16.1% of their frequencies, counting none as over 100%, and we trust this perturbation theory only up to 8%. Without four-phonon scattering, whose calculated rates are unsure once they are so high, the mean width would be 9.8%. The fitted force constants give no imaginary phonon.", "The solution itself came to 1.93 W/(m K), as a mean over directions. That and the figures below may be far off, and count as no values. In our tests, crystals that were too anharmonic mostly came out at 0.4 to 0.9 times their measured conductivities, but CuI at 4 times. The force constants were fitted to the forces in 80 randomly displaced supercells, with Born charges found by perturbation theory in our DFT code with r²SCAN.", "By direction, the solution came to 2.38 W/(m K) in the plane of a and b, and 1.03 along c.", "The heat capacity is 2.46 MJ/(m³ K). In displacements as large as classical thermal motion's, the cubic forces are 22% of the harmonic ones. The strongest bonds set that figure, which says little of a loosely held atom. Over all the modes, most of which carry little heat, the phonons' widths are on average 16.1% of their frequencies, and would be 9.8% without four-phonon scattering. Four-phonon collisions make 21% of the scattering of those that carry the heat.", "Half of the heat is carried by phonons below 106 cm⁻¹, and nine tenths below 375, in a spectrum that reaches 1025 and whose widest gap runs from 725 to 833. Half is carried by free paths of over 2.0 nm, in modes that hold 4.2% of the heat capacity. Half is carried by phonons that are faster than 3.0 km/s, and half by those that live longer than 0.85 ps. These medians follow whichever modes still carry the heat, so more scattering can raise them. Those figures are of the mean over directions. In the worst one, half of the heat is carried by modes that hold 0.14% of the heat capacity, and the carriers' velocities have a median component that way of 2.9 km/s, and their lifetimes a median of 2.6 ps. In the best, those are 2.6%, 2.5 km/s and 0.73 ps.", "By frequency, in steps of 50 cm⁻¹ from zero, the shares of the heat are 17, 31, 18, 3, 5, 7, 4, 5, 1 and 2%, with 4% above 500. By branch, counted from the lowest at each wavevector, the first 6 carry 25, 6, 13, 7, 8 and 2%, and the other 27 together 40%.", "These are the 8 modes with the largest shares of the heat on this mesh of 726 wavevectors, each with its number of equivalent wavevectors, its frequency, speed and lifetime, and their joint share: branch 1 at q = (1/11, 0, 0), ×4, 25 cm⁻¹, 3.3 km/s, 19 ps, 5.2%; branch 1 at q = (1/11, 1/11, 0), ×4, 36 cm⁻¹, 3.3 km/s, 12 ps, 2.4%; branch 3 at q = (0, 0, 1/3), ×2, 27 cm⁻¹, 5.5 km/s, 14 ps, 2.4%; branch 1 at q = (2/11, 1/11, 1/3), ×16, 58 cm⁻¹, 2.9 km/s, 4.6 ps, 2.1%; branch 1 at q = (1/11, 1/11, 1/3), ×8, 39 cm⁻¹, 3.2 km/s, 5.6 ps, 1.9%; branch 5 at q = (1/11, 1/11, 1/3), ×8, 82 cm⁻¹, 5.9 km/s, 1.4 ps, 1.7%; branch 3 at q = (1/11, 0, 1/3), ×8, 59 cm⁻¹, 6.1 km/s, 0.99 ps, 1.6%; branch 1 at q = (2/11, 1/11, 0), ×8, 57 cm⁻¹, 3.0 km/s, 6.1 ps, 1.5%. The modes nearest Γ also stand for the longer waves that the mesh misses, so their shares, and those of the lowest frequencies, depend on the mesh. The four-phonon rates are sampled at random, so the lifetime and share of a mode that is scattered mostly that way can be far off.", "It would be 33% higher without four-phonon scattering, the same with one isotope of each element, and 4% lower by relaxation times, which treat every collision as resisting the flow. Tunnelling between modes gives 38% of it, or 0.73 W/(m K), which is left out of the shares of the heat above. Our own correction for the longest sound waves, which phono3py's mesh samples poorly, gives 4% of the conductivity. In grains of 100 nm, whose walls scatter every phonon, it is 1.82 W/(m K), or 94% as much. That includes 0.73 W/(m K) of tunnelling, which was calculated again with the walls' scattering added to the modes' widths. Of the heat in those grains, tunnelling aside, half is carried below 113 cm⁻¹ and nine tenths below 383, and the lowest three branches carry 40%. With tunnelling, the conductivity within such a grain is 2.26 W/(m K) along a, 2.26 along b and 0.95 along c. Tunnelling isn't calculated again for the mean values without four-phonon scattering and with one isotope of each element, but is held at 0.73 W/(m K).", "By the fitted force constants, the lowest optical mode at Γ is 62 cm⁻¹, moving the atoms mostly perpendicular to c, with 64% of its kinetic energy on Pr, 16% on Ti and 11% on O (11% on O2); and the lowest mode of the waves that double the cell, at the zone-boundary point q = (0, 0, 1), is 35 cm⁻¹, moving the atoms mostly perpendicular to c, with 65% of its kinetic energy on Pr, 15% on S and 14% on O (14% on O2). Under 40 cm⁻¹ the fit can be off by tens of cm⁻¹, and can hide a weak instability. A mode can be low because its atoms are heavy, so these shares needn't show which atom is held most loosely.", "At 600 K its phonons are strongly damped. Heat then also shifts their frequencies, which is left out, and can change the value by a third or more. The 4f levels of Pr, which scatter phonons and hold heat in a real crystal, are left out.", "A separate calculation of its harmonic spectrum, by frozen waves, found no imaginary mode at its own wavevectors."]}, "run_times": {"this_property": ["Drawing of randomly displaced supercells: 1 s on 4 vCPUs (AMD EPYC).", "Our DFT code, r²SCAN single point, 70 runs: from 11 s (44 atoms, 12 k-points) to 23 s (55 atoms, 18 k-points) on 16 vCPUs (AMD EPYC), summing to 16 min.", "Our DFT code, r²SCAN single point, 14 runs (33 atoms, 12 k-points): 20 to 27 s each on 4 vCPUs (AMD EPYC), summing to 5.2 min.", "Our DFT code, r²SCAN DFPT permittivity and Born charges with their ground state (11 atoms, 128 k-points, 512-point k-mesh for the field's response in a reduced basis, 1,536-point k-mesh for the sum of the electric susceptibility): 4.0 min on 16 vCPUs (AMD EPYC).", "phono3py and FourPhonon, phonon Boltzmann transport with three-phonon scattering and randomly sampled four-phonon processes, after a fit of force constants to given forces (11 atoms, 726 three-phonon q-points): 7.3 min on 16 vCPUs (AMD EPYC).", "Together these used 7.7 vCPU-hours."]}}